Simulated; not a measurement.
{"film": "amorphous InGaZnO₄ of low density (5.53 g/cm³)", "defect": "one added F", "series": "Added F atoms in amorphous InGaZnO₄ of low density (5.53 g/cm³), from site to site", "method": "Plane-wave PAW DFT in our DFT code, at the one k-point (¼, ¼, ¼) and at the film's own fixed lattice. r²SCAN found the structures, with the middle of a smooth cutoff at 330 eV in the searches and then at 540 eV. HSE06, DD-PBE0 and HISS are single points at those structures, at 510 eV. DD-PBE0 has 1/ε∞ = 0.292 of exact exchange, by the film's calculated ε∞, and HISS is a double range-separated hybrid. An even number of electrons was relaxed without spin, and then tested for a lower magnetic state in r²SCAN, but not in the hybrids. \"HSE06, relaxed\" is no single point, but has each structure converged again in HSE06. At each charge DFT relaxed starting structures about the site. Where a first round of those gave a form of the wanted sort, with an even number of electrons, a learned potential proposed more. The lowest form of that sort was taken, which needn't be the lowest in the cell. Where hops were searched, it then settled, step by step, into any lower minimum that it reaches with its charge kept, either over less than 0.2 eV or, if that minimum is no hop away, by a way no higher than its lowest hop. The film wasn't annealed about it. Only the ion F⁻ was searched, between the film's atoms or in the place of an O that it pushes out. The first starts lay within about 3.5 Å of the chosen O, and were followed wherever they relaxed to. A formation energy has the Fermi level at the same method's conduction edge, counts F from ½F₂ at rest, and has Kumagai and Oba's correction for a charge's images. The edges are from a 2×2×2 mesh through Γ. Electrons that spread over more than a quarter of the atoms are the band's, and give no value. Atoms' charges and spins, lengths and harmonic wavenumbers are r²SCAN's, the last with all but the defect's own atoms held. A free energy adds the ideal gases, those atoms' modes and an O₂'s spin states, less the chosen O's three modes for each O of the film that those atoms include or replace, and no other change in the film's vibrations or edges. To see whether the glass itself had relaxed, each of r²SCAN's forms was undone and relaxed, which can miss a gain. A form one hop away wasn't, and may include one. It's the end of a hop that was recorded, and others may end lower. In, Ga and Zn count as bonded to O, F or N within 2.65, 2.35 and 2.5 Å, and to Cl within 0.35 more. Two anions are bonded within 2.1 Å, or 2.3 with Cl. A metal's count of O leaves out an added O₂. Its bond to O is broken or made if it passes that length by 0.15 Å on both sides. Coordinates are in Å from the middle of the defect's anions, or from the O that has most of a lone hole, as are a form's distances to the chosen site and to other forms. The film's change leaves out any atom that is added or taken out, with its bonds.", "film's_making": "The film is modelled by 8 cubic, periodic and stoichiometric cells of 168 atoms, with no surface and no hydrogen of their own. A learned potential cooled each from a melt, at 10 K/ps from 1,900 to 700 K, in a swollen box that it then released, which left it less dense, with wider voids. r²SCAN relaxed the cells to zero pressure, though a cube keeps a shear stress of about 1 GPa, and aged them: it put a vacancy (neutral, and +2) or a proton at each O, or a hydride beside each metal atom, relaxed, undid that and relaxed again, and kept any form that was over 0.04 eV lower with no O–O or metal–metal bond. A wider search can still find lower ones. A sputtered or ALD film isn't made so, and its structure may differ.", "known_errors": "At 30 sites of ten such defects in three compositions, r²SCAN's search was repeated with up to twice the starts and other random shakes. Of their 55 forms, 51 kept their energy within 0.05 eV. The other four differed by 0.3 to 0.5 eV (20 to 35% of r²SCAN's mean gap), two each way, so a search can miss a lower form. In cells four times as large, relaxed again in r²SCAN at the lower cutoff and with no new search, 55 formation energies moved by 0.13 eV, and 39 levels by 0.12 (root mean squares; both about 9% of that gap). Those of charged added O, of two holes and of two trapped electrons moved by up to 0.5. At the same structures, 16 r²SCAN levels differed in VASP by 0.04 eV, and 47 formation energies by 0.08 (root mean squares; 3 and 6% of that gap).", "lab_check": "No energy or level of this defect in an amorphous film was compared with a measurement, so those and their trends with composition are unchecked. In crystals, the enthalpies of making ZnF₂ and GaF₃ from their metals' oxides and F₂, with O₂ given off, were compared with measured ones, at 298 K and with r²SCAN's harmonic modes. HSE06's were 2.5% off (0.05 eV for each F; a root mean square), within our bar of 0.2 eV, r²SCAN's and DD-PBE0's 3%, and HISS's 6%. HSE06's gap of amorphous InGaZnO₄ is 21% under measured ones, and DD-PBE0's and HISS's are 8 to 9% over.", "cell": {"atoms": "In24 Ga24 Zn24 O96", "side_Å": 13.16, "film's_density_g/cm³": 5.53}, "site": "cell 4, site 130, an O that was chosen at random, apart from its cell's others", "cell's_gap_eV": {"r²SCAN": 1.46, "HSE06": 2.6, "DD-PBE0": 3.71, "HISS": 3.5, "HSE06, relaxed": 2.68}, "calculated_static_permittivity_in_the_correction": 11.0, "charges": [{"charge": "−1", "starting_structures": "45", "it_is": "a fluoride ion", "its_anions": [{"atom": "F", "its_metals_(and_how_many_O_each_has)": "Ga at 1.94 Å (4 O), In at 2.17 Å (5 O)", "Bader_charge_e": -0.79}], "from_the_chosen_site_Å": 3.97, "film's_change": {"furthest_move": "Zn by 0.91 Å", "move_over_0.5_Å": "1 Zn", "bonds_broken": "2 Zn–O", "bonds_made": "1 Zn–O"}, "atoms_within_3.5_Å_xyz": "F 0.00 0.00 0.00; Ga 1.01 1.43 -0.85; In -1.03 1.31 1.40; O 0.75 2.35 0.83; O -0.41 1.82 -2.02; O 2.50 0.39 -1.17; O -2.39 -0.17 1.76; O 2.39 -1.95 0.41; O -2.74 -1.08 -1.47; Ga 2.76 -1.42 -1.35; In 0.88 -3.14 0.99; O -2.17 2.67 0.18; O -0.40 0.73 3.34", "its_own_atoms'_wavenumbers_cm⁻¹": [384, 335, 174], "formation_energy_eV": {"r²SCAN": -3.58, "HSE06": -3.53, "DD-PBE0": -4.01, "HISS": -3.96, "HSE06, relaxed": -3.56}, "of_which_the_images'_correction_in_r²SCAN_eV": 0.11, "to_add_for_a_free_energy_eV": {"against": "1 bar of F₂", "100 °C": 0.33, "250 °C": 0.45}}], "note_on_the_runs": "A run of rough relaxations has up to four, with the time of all and the steps of the longest.", "run_times": ["rough r²SCAN relaxations of a search, in our DFT code, 13 runs (168 to 169 atoms): 113 to 2,054 s each on 4 vCPUs (AMD EPYC, Intel Xeon).", "relaxations with a learned potential, and not DFT (169 atoms): 8 s on one shared H100.", "r²SCAN relaxation and single point, in our DFT code, 2 runs (168 to 169 atoms): 279 to 310 s each on 8 vCPUs (AMD EPYC).", "single points in HSE06, DD-PBE0, HISS, with the search for lower states, in our DFT code (169 atoms): 49 s on one H100.", "HSE06 relaxation and single point, in our DFT code (169 atoms): 28 s on one H100.", "r²SCAN force constants by finite differences, in our DFT code, 2 runs (168 to 169 atoms): 324 to 325 s each on 8 vCPUs (AMD EPYC).", "the molecule F₂ in each method, with its modes, in our DFT code (2 atoms): 455 s on 8 vCPUs (Intel Xeon).", "rough r²SCAN relaxations of a search, in our DFT code (168 atoms): 70 s on 8 vCPUs (AMD EPYC).", "single points in HSE06, DD-PBE0, HISS, with the search for lower states, in our DFT code (168 atoms): 48 s on one H200.", "HSE06 relaxation and single point, in our DFT code (168 atoms): 26 s on one H200.", "single points in r²SCAN, HSE06, DD-PBE0, HISS, with the search for lower states, in our DFT code (168 atoms): 142 s on one H200.", "single points in HSE06, with the search for lower states, in our DFT code (168 atoms): 42 s on one H200."]}